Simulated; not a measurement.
{"formula": "Cd5TeS4", "space_group": "R3m", "property": "refractive index and optical absorption", "method": {"name": "r²SCAN+rVV10 by independent particles, moved to HSE06's gap, without excitons, local fields, phonons or spin–orbit coupling", "program": "dft", "known_error": "In our test on PbTe, whose gap spin–orbit coupling nearly closes, this method falsely made it a solar cell of 28% efficiency."}, "notes": ["The remaining notes are on the crystal's structure and ground state.", "With spin–orbit coupling a gap in r²SCAN+rVV10 is usually too narrow, so it needn't be nearer the real one than the gap without."], "caution": "Some of these results are doubtful; see the notes after them.", "values": {"refractive_index_at_long_wavelengths": 2.47, "electronic_permittivity": 6.1, "refractive_index_at_589_nm": 2.63, "refractive_index_at_589_nm_by_polarisation": {"across c": 2.61, "along c": 2.68}, "birefringence_at_long_wavelengths": 0.041, "birefringence_at_589_nm": 0.064, "abbe_number": null, "onset_of_direct_absorption_at_1_per_μm_eV": 0.64, "onset_above_band_gap_eV": 0.03, "onset_of_direct_absorption_at_10_per_μm_eV": 3.22, "direct_absorption_at_589_nm_per_μm": 2.2, "efficiency_of_an_ideal_solar_cell_0.5_μm_thick_by_direct_absorption_percent": 13.1}, "structure": {"cell": {"a": 4.226, "c": 51.896}, "sites": [["Cd", "3a", 0, 0, 0], ["Cd", "3a", 0, 0, 0.1909], ["Cd", "3a", 0, 0, 0.3966], ["Cd", "3a", 0, 0, 0.5883], ["Cd", "3a", 0, 0, 0.7938], ["Te", "3a", 0, 0, 0.6425], ["S", "3a", 0, 0, 0.0485], ["S", "3a", 0, 0, 0.2399], ["S", "3a", 0, 0, 0.4456], ["S", "3a", 0, 0, 0.8427]], "relaxed_in": "r²SCAN+rVV10", "starting_structure": "a calculated one from the Alexandria database"}, "ground_state": {"method": "r²SCAN+rVV10", "program": "dft", "energy_above_hull_meV_per_atom": 33, "magnetic_order": "none"}, "notes_on_the_results": {"notes": ["Spin–orbit coupling takes much of HSE06's gap, so this spectrum, which lacks it, may be far from the real one.", "Every transition is moved up by 0.46 eV, which makes the least direct gap 0.62 eV, as in HSE06. That is also its band gap.", "The transition across r²SCAN+rVV10's least direct gap, at Γ, is weak: its Kane energy 2|p|²/m is 0.63 eV, as a mean over polarisations (0.95 across c and 0.00 along c). That is summed over the 2 transitions within about 0.03 eV of the lowest. The first transition at that point whose mean Kane energy is 1 eV or more lies 1.22 eV higher.", "Some polarisation reaches 1 per μm at 0.63 eV, and each has done so by 1.85 eV. But they don't all reach it at once until 2.02 eV. By axis, it is first reached at 0.63 eV across c and 1.84 eV along c.", "Up to 8 eV, the mean ε₂, smoothed, has peaks of 0.69 at 0.8 eV and 9.3 at 6.2 eV.", "Light of 589 nm lies above the direct gap, so the index there is the real part of a complex one, which we haven't tested and which can change fast with the wavelength. The mean index rises by 0.0761 from 656 to 486 nm, for an Abbe number of 21.5, which doesn't count, since the crystal absorbs at or near those wavelengths.", "Sunlight (AM1.5G) offers 61.7 mA/cm² above the band gap of 0.62 eV, of which a film 500 nm thick on a mirror, with no reflection at its front, absorbs 42.4. With only the radiative loss of a perfect absorber with that gap, a film's efficiency would be 13.1%. That is as uncertain as the absorption near the edge.", "The shift exceeds the gap that it corrects, so the strength of the absorption near the edge is uncertain. If p, d or f levels of Te form a band edge, spin–orbit coupling mixes them, which can brighten a weak or forbidden transition, though not one that parity forbids, and can shrink the spread between polarisations.", "Spin–orbit coupling, which is left out, narrows the least direct gap by 0.32 eV, and may move the onsets by as much. The absorption at 589 nm could then be much stronger. A solar cell's efficiency could be far from this one.", "The onsets share the error of HSE06's gap. In our tests on 27 semiconductors to which it gave under 1 eV, HSE06 missed the measured gap by 0.2 eV on average.", "The remaining notes are on the crystal's structure and ground state.", "Another structure of this formula, one from the Materials Project in space group I-4m2, lies 10 meV per atom below the crystal.", "In r²SCAN+rVV10, a gap as narrow as this crystal's is often half the real one, or less."]}, "run_times": {"this_property": ["HSE06 single point with band energies, 2 runs (10 atoms, 64 k-points): 32 s (bands at 1 k-point) and 55 s (bands at 3 k-points) on 16 vCPUs (AMD EPYC).", "r²SCAN+rVV10 single point with independent-particle optics, 2 runs (10 atoms, 169 k-points): 33 s (1 k-point for the optics, 14 empty bands) and 5.2 min (49 empty bands) on 4 vCPUs (AMD EPYC).", "Together these used 46 vCPU-minutes."]}}